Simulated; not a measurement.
{"series": "A surface atom desorbs with its end groups (the surface: Si(100)-(2×1), with one X on each dimer atom; the site: 1; the atom's end groups: X₂; the atom's bonds to the solid: 2; the earlier steps: 1 × X₂; the atom's replaced neighbours: 2 Ge; what leaves with it: X₂)", "what_changes": "the halogen X", "about": "These values are gathered from the members' own records, and the series may have further members that aren't given here. A pair of members is compared in the methods that have both. The methods disagree on it if two put it in opposite orders, each by more than any stated margin, and it's otherwise too close to tell if one is within that margin. Signs are counted likewise. A percentage is null where the mean size is within the margin. Agreement between methods doesn't show that they're right.", "quantities": [{"quantity": "the largest rise on the whole way from the reactants to the products, any desorption included, in eV", "methods_and_checks": [{"for": ["F"], "about": "Plane-wave PAW DFT on slabs in the DFT code, with no zero-point terms. A learned potential proposed the structures, r²SCAN+rVV10 converged them, and any other method is a single point on those. Against seven measured activation energies of eliminations from silanes, halodisilanes and germanes in the gas, r²SCAN+rVV10 with zero-point terms was off by 0.18 eV on average (8%), and missed our mark on the changes between like reactions (0.28 eV off, or about 100% of their mean size). On those molecules ωB97M-V (7%) and CCSD(T) (5%) met our marks. Taking SiF₂, SiCl₂, GeCl₂ or GeBr₂ out of a whole dimer on a perfect (100) terrace needed about twice the energy that their measured desorption temperatures imply (2.1 eV or 93% more, for an assumed prefactor of 10¹⁴ per second), which missed our mark, so a real face probably loses them by another route. RPBE has no dispersion term, so can put a state that dispersion binds, as it does a large adsorbed molecule, far too high. The methods' agreement is therefore also counted without it. A value “on a cluster” is a hybrid's on the slab, corrected to the named method on a cluster that is cut from it, and so isn't independent of that hybrid's."}, {"for": ["Cl"], "about": "Plane-wave PAW DFT on slabs in the DFT code, with no zero-point terms. A learned potential proposed the structures, r²SCAN+rVV10 converged them, and any other method is a single point on those. Against seven measured activation energies of eliminations from silanes, halodisilanes and germanes in the gas, r²SCAN+rVV10 with zero-point terms was off by 0.18 eV on average (8%), and missed our mark on the changes between like reactions (0.28 eV off, or about 100% of their mean size). On those molecules ωB97M-V (7%) and CCSD(T) (5%) met our marks. Taking SiF₂, SiCl₂, GeCl₂ or GeBr₂ out of a whole dimer on a perfect (100) terrace needed about twice the energy that their measured desorption temperatures imply (2.1 eV or 93% more, for an assumed prefactor of 10¹⁴ per second), which missed our mark, so a real face probably loses them by another route. RPBE has no dispersion term, so can put a state that dispersion binds, as it does a large adsorbed molecule, far too high. The methods' agreement is therefore also counted without it."}], "members": [{"member": "F", "note": "Its own record lists a doubt.", "r²SCAN+rVV10": 2.97, "HSE06-D3(BJ)": 2.96, "rev-vdW-DF2": 2.21, "RPBE": 1.91, "ωB97M-V on a cluster": 2.83}, {"member": "Cl", "note": "Its own record lists a doubt. Its layer is crowded, and the value includes that strain or its relief.", "r²SCAN+rVV10": 1.23, "HSE06-D3(BJ)": 1.46, "rev-vdW-DF2": 0.75, "RPBE": 0.16}], "agreement": {"margin": 0.03, "all methods but RPBE and ωB97M-V on a cluster": {"on_each_member's_sign": {"agree": 2, "disagree": 0}, "on_each_pair's_order": {"agree": 1, "disagree": 0}}, "all methods": {"on_each_member's_sign": {"agree": 2, "disagree": 0}, "on_each_pair's_order": {"agree": 1, "disagree": 0}}, "HSE06-D3(BJ) against r²SCAN+rVV10": {"on_each_member's_sign": {"agree": 2, "disagree": 0}, "on_each_pair's_order": {"agree": 1, "disagree": 0}, "mean_difference": 0.11, "mean_absolute_difference_as_percent_of_the_mean_size": 5.7, "mean_absolute_difference_in_changes_between_members_as_percent_of_their_mean_size": 13.8}, "rev-vdW-DF2 against r²SCAN+rVV10": {"on_each_member's_sign": {"agree": 2, "disagree": 0}, "on_each_pair's_order": {"agree": 1, "disagree": 0}, "mean_difference": -0.62, "mean_absolute_difference_as_percent_of_the_mean_size": 29.5, "mean_absolute_difference_in_changes_between_members_as_percent_of_their_mean_size": 16.1}, "RPBE against r²SCAN+rVV10": {"on_each_member's_sign": {"agree": 2, "disagree": 0}, "on_each_pair's_order": {"agree": 1, "disagree": 0}, "mean_difference": -1.07, "mean_absolute_difference_as_percent_of_the_mean_size": 50.7, "mean_absolute_difference_in_changes_between_members_as_percent_of_their_mean_size": 0.6}}}, {"quantity": "the reaction energy, in eV", "methods_and_checks": [{"for": ["F"], "about": "Plane-wave PAW DFT on slabs in the DFT code, with no zero-point terms. A learned potential proposed the structures, r²SCAN+rVV10 converged them, and any other method is a single point on those. Against seven measured activation energies of eliminations from silanes, halodisilanes and germanes in the gas, r²SCAN+rVV10 with zero-point terms was off by 0.18 eV on average (8%), and missed our mark on the changes between like reactions (0.28 eV off, or about 100% of their mean size). On those molecules ωB97M-V (7%) and CCSD(T) (5%) met our marks. Taking SiF₂, SiCl₂, GeCl₂ or GeBr₂ out of a whole dimer on a perfect (100) terrace needed about twice the energy that their measured desorption temperatures imply (2.1 eV or 93% more, for an assumed prefactor of 10¹⁴ per second), which missed our mark, so a real face probably loses them by another route. RPBE has no dispersion term, so can put a state that dispersion binds, as it does a large adsorbed molecule, far too high. The methods' agreement is therefore also counted without it. A value “on a cluster” is a hybrid's on the slab, corrected to the named method on a cluster that is cut from it, and so isn't independent of that hybrid's."}, {"for": ["Cl"], "about": "Plane-wave PAW DFT on slabs in the DFT code, with no zero-point terms. A learned potential proposed the structures, r²SCAN+rVV10 converged them, and any other method is a single point on those. Against seven measured activation energies of eliminations from silanes, halodisilanes and germanes in the gas, r²SCAN+rVV10 with zero-point terms was off by 0.18 eV on average (8%), and missed our mark on the changes between like reactions (0.28 eV off, or about 100% of their mean size). On those molecules ωB97M-V (7%) and CCSD(T) (5%) met our marks. Taking SiF₂, SiCl₂, GeCl₂ or GeBr₂ out of a whole dimer on a perfect (100) terrace needed about twice the energy that their measured desorption temperatures imply (2.1 eV or 93% more, for an assumed prefactor of 10¹⁴ per second), which missed our mark, so a real face probably loses them by another route. RPBE has no dispersion term, so can put a state that dispersion binds, as it does a large adsorbed molecule, far too high. The methods' agreement is therefore also counted without it."}], "members": [{"member": "F", "note": "Its own record lists a doubt.", "r²SCAN+rVV10": 2.97, "HSE06-D3(BJ)": 2.96, "rev-vdW-DF2": 2.21, "RPBE": 1.49, "ωB97M-V on a cluster": 2.83}, {"member": "Cl", "note": "Its own record lists a doubt. Its layer is crowded, and the value includes that strain or its relief.", "r²SCAN+rVV10": 1.23, "HSE06-D3(BJ)": 1.46, "rev-vdW-DF2": 0.75, "RPBE": -0.77}], "agreement": {"margin": 0.03, "all methods but RPBE and ωB97M-V on a cluster": {"on_each_member's_sign": {"agree": 2, "disagree": 0}, "on_each_pair's_order": {"agree": 1, "disagree": 0}}, "all methods": {"on_each_member's_sign": {"agree": 1, "disagree": 1}, "on_each_pair's_order": {"agree": 1, "disagree": 0}}, "HSE06-D3(BJ) against r²SCAN+rVV10": {"on_each_member's_sign": {"agree": 2, "disagree": 0}, "on_each_pair's_order": {"agree": 1, "disagree": 0}, "mean_difference": 0.11, "mean_absolute_difference_as_percent_of_the_mean_size": 5.7, "mean_absolute_difference_in_changes_between_members_as_percent_of_their_mean_size": 13.8}, "rev-vdW-DF2 against r²SCAN+rVV10": {"on_each_member's_sign": {"agree": 2, "disagree": 0}, "on_each_pair's_order": {"agree": 1, "disagree": 0}, "mean_difference": -0.62, "mean_absolute_difference_as_percent_of_the_mean_size": 29.5, "mean_absolute_difference_in_changes_between_members_as_percent_of_their_mean_size": 16.1}, "RPBE against r²SCAN+rVV10": {"on_each_member's_sign": {"agree": 1, "disagree": 1}, "on_each_pair's_order": {"agree": 1, "disagree": 0}, "mean_difference": -1.74, "mean_absolute_difference_as_percent_of_the_mean_size": 82.9, "mean_absolute_difference_in_changes_between_members_as_percent_of_their_mean_size": 29.9}}}]}